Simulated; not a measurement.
{"formula": "RhTiF6", "space_group": "P-1", "property": "dielectric response", "method": {"name": "r²SCAN+U (U = 1.4 eV on Ti) finite displacements for the vibrations and the Born charges, by forces and Berry phases, and HSE06 perturbation theory for the electronic permittivity, at 0 K, in its magnetic order", "program": "dft", "known_error": "In our tests of this method on magnetic insulators in which HSE06 gave a value, most of them with a U, the electronic permittivity was typically 5% from the measured one (12 crystals, whose mean errors reached 10%), and the static one typically 7% (15, many measured at room temperature, whose mean errors reached 21%), but no tested crystal had a moment on a 4d or 5d metal."}, "notes": ["Perturbation theory here doesn't take r²SCAN with spin, so the electronic permittivity is HSE06's, on the same structure.", "The indices and the reflectance, at normal incidence, hold well below the gap and above the vibrations, and the polarisability is by Clausius and Mossotti's relation. A single permittivity is a mean over directions, and the single index and the reflectance follow from the mean electronic permittivity. The principal indices are listed lowest first, and the birefringence is their spread.", "Tensors have x along a and y in the plane of a and b, and a Born tensor is that of the atom at its site's listed position, with a row for each direction of the field. An element's sites are numbered in the structure's order.", "The listed frequencies are harmonic, at Γ and transverse, with each degenerate set given once. Stability away from Γ wasn't calculated.", "The remaining notes are on the crystal's structure and ground state.", "r²SCAN+U can choose the wrong magnetic order, or give one to a crystal that really has none."], "caution": "Some of these results are doubtful; see the notes after them.", "structure": {"cell": {"a": 5.018, "b": 5.139, "c": 5.425, "alpha": 63.25, "beta": 89.66, "gamma": 61.3}, "sites": [["Rh", "1a", 0, 0, 0], ["Ti", "1f", 0.5, 0, 0.5], ["F", "2i", 0.1335, 0.134, 0.254], ["F", "2i", 0.2525, 0.1405, 0.7342], ["F", "2i", 0.4251, 0.437, 0.28]], "relaxed_in": "r²SCAN+U (U = 1.4 eV on Ti)", "starting_structure": "a calculated one from the Alexandria database"}, "values": {"static_permittivity": 7.05, "electronic_permittivity": 3.0, "ionic_permittivity": 4.06, "refractive_index": 1.73, "principal_refractive_indices": [1.699, 1.724, 1.769], "birefringence": 0.07, "reflectance_below_the_gap": 0.072, "electronic_polarisability_Å3_per_formula_unit": 10.1, "static_permittivity_tensor": [[7.03, -0.59, 0.34], [-0.59, 6.5, 0.76], [0.34, 0.76, 7.62]], "electronic_permittivity_tensor": [[2.95, 0.04, -0.04], [0.04, 2.92, 0.01], [-0.04, 0.01, 3.12]], "born_charges_e": [{"site": "Rh", "mean": 2.13, "tensor": [[2.21, 0.28, -0.13], [0.02, 1.9, 0.23], [-0.04, 0.23, 2.28]]}, {"site": "Ti", "mean": 5.46, "tensor": [[5.4, -0.98, -0.06], [0.86, 5.24, 0.05], [0.15, 0.04, 5.74]]}, {"site": "F1", "mean": -1.26, "tensor": [[-1.68, -0.25, -1.0], [-0.56, -0.72, -0.48], [-1.1, -0.33, -1.37]]}, {"site": "F2", "mean": -1.25, "tensor": [[-1.36, 0.77, 0.92], [0.46, -1.03, -0.58], [0.82, -0.74, -1.35]]}, {"site": "F3", "mean": -1.29, "tensor": [[-0.76, -0.17, 0.17], [-0.34, -1.82, 0.92], [0.22, 0.93, -1.29]]}], "infrared_active_frequencies_cm-1": [130, 178, 199, 203, 225, 247, 279, 380, 386, 503, 504, 576], "permittivity_that_each_adds": [0.38, 0.19, 0.12, 0.24, 0.13, 0.4, 0.19, 0.13, 0.15, 0.85, 0.71, 0.59], "other_optical_frequencies_cm-1": [106, 137, 201, 271, 287, 301, 430, 508, 611], "highest_polar_longitudinal_frequency_cm-1": 737}, "ground_state": {"method": "r²SCAN+U", "program": "dft", "energy_above_hull_meV_per_atom": 65, "magnetic_order": "antiferromagnetic"}, "notes_on_the_results": {"notes": ["Of the 4.06 that the ions add to the mean permittivity, 0.85 comes from the vibration at 503 cm⁻¹ (kinetic energy 77% F and 20% Ti), 0.71 from that at 504 cm⁻¹ (80% F and 16% Ti) and 0.59 from that at 576 cm⁻¹ (55% F and 45% Ti). The lowest vibration that adds 0.1 or more is at 130 cm⁻¹ (89% F and 11% Rh), and adds 0.38. The polar vibrations' mean frequency, weighted by what each adds and taken over inverse squares, is 264 cm⁻¹.", "The lowest optical vibration's kinetic energy is 100% F, and the highest one's 100% F.", "Where the gap without exact exchange is narrow or closed, as it is here, HSE06's electronic permittivity can be far off.", "The structure's symmetry forbids piezoelectricity.", "For comparison, the crystal was relaxed again and calculated wholly in PBEsol, with a U of 3.5 eV on Rh. Its volume there is 4.7% larger. Its gap on the k-mesh is then 1.97 eV. That gives a mean electronic permittivity of 3.28 and a static one of 7.23, with the lowest vibration at 84 cm⁻¹. That relaxation, and any run in PBEsol with phonons or Berry phases, count in this record's times, but not in its values.", "The remaining notes are on the crystal's structure and ground state.", "The crystal has moments on Rh, which has no U, and in our tests on such compounds the gap in r²SCAN+U was typically a third of HSE06's.", "The ground state leaves out spin–orbit coupling, which is strong on Rh, and can change or remove the moments, and with them the order and any gap."]}, "run_times": {"this_property": ["r²SCAN+U finite-difference Γ-point phonons with their ground state (16 atoms, 108 k-points, spin-polarised): 17 min on 16 vCPUs (Intel Xeon).", "r²SCAN+U single point with Berry-phase polarisation, 25 runs (16 atoms, 280 k-points, spin-polarised): 27 s to 3.9 min each on 16 vCPUs, summing to 34 min.", "HSE06 single point (16 atoms, 48 k-points, spin-polarised): 2.2 min on 16 vCPUs (Intel Xeon).", "HSE06 DFPT permittivity and Born charges with their ground state (16 atoms, 48 k-points, further k-points of its own for the field's response, spin-polarised): 18 min on 32 vCPUs (Intel Xeon).", "PBEsol+U single point, 4 runs (16 atoms, spin-polarised): from 7 s (24 k-points, light settings) to 16 s (48 k-points) on 4 vCPUs (Intel Xeon), summing to 45 s.", "PBEsol+U single point (16 atoms, 196 k-points, spin-polarised): 19 s on 16 vCPUs (Intel Xeon).", "PBEsol+U search for the lowest filling of the orbitals, 2 runs (16 atoms, 18 k-points, spin-polarised, light settings): 7 to 18 s each on 4 vCPUs (Intel Xeon).", "PBEsol+U relaxation (16 atoms, 48 k-points, spin-polarised, 8 steps): 48 s on 16 vCPUs (Intel Xeon).", "PBEsol+U single point with band energies, 2 runs (16 atoms, 196 k-points, spin-polarised): 14 s (bands at 133 k-points) and 32 s (bands at 22 k-points) on 16 vCPUs.", "PBEsol+U DFPT Γ-point phonons, permittivity and Born charges with their ground state (16 atoms, 75 k-points, further k-points of its own for the field's response, spin-polarised): 1.9 min on 16 vCPUs (Intel Xeon).", "Together these used 25 vCPU-hours."]}}